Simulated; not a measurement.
{"formula": "LiCrF4", "space_group": "P2_1/c", "property": "magnetic ground state among collinear orders", "method": {"name": "r²SCAN+U (U = 1 eV on Cr)", "program": "dft", "known_error": "On oxides and halides with a U in our tests, it told rightly whether a magnet has a net moment or is an antiferromagnet in 158 of 184, missed measured ordered moments by 0.3 μB on average, and gave an order to 10 of 11 that really have none. Its competing phases and elements may have used any of our builds. Put on one zero, their energies agreed within 0.13 meV per atom in nine of ten, but about one magnetic run in fifty ended in another state."}, "notes": ["The moments are spins alone, and a site's is that within a sphere whose radius is about 0.4 of its atom's shortest bond.", "In our tests on five chlorides and bromides, the gap in r²SCAN with a U was up to 1.5 eV too narrow. We have tested no fluoride, whose gap may be several eV too narrow."], "caution": "Some of these results are doubtful; see the notes after them.", "structure": {"cell": {"a": 5.517, "b": 4.577, "c": 5.481, "beta": 113.95}, "sites": [["Li", "2a", 0, 0, 0], ["Cr", "2d", 0.5, 0, 0.5], ["F", "4e", 0.1739, 0.1969, 0.3588], ["F", "4e", 0.3558, 0.7211, 0.6706]], "relaxed_in": "r²SCAN+U (U = 1 eV on Cr)", "starting_structure": "a calculated one from the Alexandria database"}, "values": {"magnetic_order": "antiferromagnetic", "kind_of_order_is_decided_in_this_method": true, "net_moment_μB_per_formula_unit": 0.0, "site_moments_μB": {"Cr": [2.37, -2.37]}, "list_of_orders": [{"order": "the ground state's order (spins opposed in all of the Cr–Cr pairs at 3.57 Å, none at 5.48 Å, none at 5.52 Å and all at 5.56 Å)", "energy_meV_per_magnetic_atom": -1.7}, {"order": "spins opposed in all of the Cr–Cr pairs at 3.57 Å, none at 5.48 Å, all at 5.52 Å and none at 5.56 Å", "energy_meV_per_magnetic_atom": -1.7}, {"order": "spins opposed in half of the Cr–Cr pairs at 3.57 Å, all at 5.48 Å, none at 5.52 Å and half at 5.56 Å", "energy_meV_per_magnetic_atom": -0.9}, {"order": "spins opposed in half of the Cr–Cr pairs at 3.57 Å, all at 5.48 Å, all at 5.52 Å and half at 5.56 Å", "energy_meV_per_magnetic_atom": -0.9}, {"order": "parallel spins", "energy_meV_per_magnetic_atom": 0}]}, "ground_state": {"method": "r²SCAN+U", "program": "dft", "energy_above_hull_meV_per_atom": 6}, "notes_on_the_results": {"notes": ["By their coarse meshes of k-points, the list's energies can be several meV off.", "The crystal lies 6 meV per atom above another structure of this formula, one built by analogy with a form of NaCrF₄, in space group P2_1/c too but with its atoms arranged differently.", "Spins are opposed in all of the Cr–Cr pairs at 3.57 Å and in none at 4.58 Å. The spins form alternating (001) layers, 2.5 Å apart.", "This is the lowest state found from 11 collinear starts. The list's distances and energies, per Cr, are from rougher runs with fewer k-points, on the structure relaxed from parallel spins. With the full k-points, and relaxed only where that promised a gain, this state lies 1.7 meV per Cr below parallel spins. Relaxing this order promised next to no gain, so its structure is the one to which the parallel start relaxed. The list leaves out further states, from −0.8 up."]}}